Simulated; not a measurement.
{"material": "amorphous SiO₂/largely crystalline HfO₂ with an oxide layer of 50% Hg and 50% Ta", "family": "dipole layers between amorphous silica and largely crystalline hafnia", "design": {"dopant": "Hg", "codopant": "Ta", "share": 50}, "added_cations_1e14_per_cm2": {"Hg": 3.63, "Ta": 3.63}, "method": "Learned potentials made this structure. NEP89 quenched the two films, and PET-MAD relaxed them, and then, with every mass set to 25 u, melted the middle of the stack at 5000 K, held it at 3200 K for 4.5 ps, cooled it to 1400 K in 9 ps and then to 100 K, and relaxed it. r²SCAN at 500 eV (PAW, Γ point, dipole correction) then relaxed it for up to 12 steps, towards 0.12 eV/Å. Atoms tagged 0 stayed where the potentials put them, and those tagged 2 moved as one body. The undoped stacks' and crystalline oxides' values were calculated beforehand in the DFT code, with the same PAW files. A threshold shift is the vacuum step of a blank, which is the same stack with a layer of HfO₂, less this stack's.", "check_against_measurements": "This method missed its check: for six elements, differences between mean shifts were 0.32 V off, where 0.25 was allowed and predicting no change gives 0.44. That supports a large change's direction, and not its size. The other quantities are unchecked. No measured shift was compared for Hg.", "limits": "There is no silicon channel, gate metal or fixed charge, and the layer was put at the interface by hand. The potentials have no explicit long-range electrostatics. PET-MAD's energies favour large dipoles more than r²SCAN's do, so it probably exaggerates differences between layers. The slab's free faces can set its gap. The melt's height is fixed by an assumed volume for each oxide, which the added thickness mostly repeats.", "note": "This is one small glass. Its step scatters from glass to glass by 0.6 to 1.2 V, depending on the layer, so only the mean of many is a prediction. A state's shares are as the DFT code divides it among the atoms, and another division would give other shares.", "zero_of_the_shifts": "The blank only adds HfO₂ to HfO₂, which should shift nothing, yet its vacuum step lies 0.26 ± 0.05 V from that of the stack with no layer, for an unknown cause. So the zero of these shifts is unsure by about that much, and those from the blank were mostly more negative than the measured ones.", "r2SCAN": {"vacuum_step_hafnia_less_silica_eV": -0.418, "slab_gap_eV": 1.28, "highest_filled_state_shares": {"Si": 0.0, "O": 0.95, "Hf": 0.05, "Ta": 0.0, "Hg": 0.0}, "lowest_empty_state_shares": {"Si": 0.0, "O": 0.48, "Hf": 0.02, "Ta": 0.01, "Hg": 0.49}, "threshold_shift_V": -1.11, "largest_force_left_eV_per_angstrom": 1.585, "dopants": {"Hg": {"effective_coordination_number": 2.15, "oxygen_bond_angstrom": 2.076, "share_of_its_oxygens_on_Si": 0.29, "share_of_its_oxygens_on_Hf": 0.71}, "Ta": {"effective_coordination_number": 4.78, "oxygen_bond_angstrom": 1.923, "share_of_its_oxygens_on_Si": 0.05, "share_of_its_oxygens_on_Hf": 0.84}}, "Si_O_Si_bridges": 46, "oxygens_on_one_Si": 4, "O_O_bonds": 0}, "structure_from_the_learned_potentials": {"cell_angstrom": [10.5, 10.5, 30.0], "elements": "Si O O O O O O O O O Si O Si O O Si Si Si O O O O Si O O O O O Si O O Si O O O Si Si O O O O O O O O Si O Si O O Si Si Si O Si Si Si Si O O Si O O Si O O O Si O O Si O O O Hf Hf Hf O O Hf Hf O O O O Hf O O O Hf O O Hf O O O Hf O O Hf Hf Hf O Hf O O O O Hf O Hf O O O Hf Hf O O O O Hf O Hf O Hf O O O O Hf O O O O O O O Hf O O O O Hf Hf Ta Hg O O O Hg O O O O O O O Hg Hg O Ta O Ta Ta O O", "tags": "1011111110001011000010010010010011111100010010001011111110001100110001112112111111112222111212121212212112212222211121222121221212221121112112221111111111111111111111", "positions_angstrom": [[6.817, 4.091, 11.469], [1.604, 3.578, 8.865], [9.125, 1.676, 9.652], [1.744, 0.83, 12.766], [7.414, 5.44, 12.19], [8.18, 9.776, 10.164], [7.276, 0.023, 12.617], [6.132, 4.615, 10.097], [5.675, 9.324, 10.766], [5.848, 6.997, 9.228], [1.526, 3.075, 7.332], [8.261, 9.441, 5.601], [9.42, 2.318, 11.078], [1.726, 1.472, 7.267], [9.836, 6.705, 12.096], [0.583, 7.722, 11.825], [8.939, 3.014, 6.247], [4.393, 4.19, 7.274], [9.164, 0.213, 7.724], [5.529, 4.785, 6.216], [4.571, 1.093, 10.731], [5.599, 0.946, 6.43], [9.341, 0.075, 6.106], [0.185, 9.152, 12.501], [7.541, 5.536, 7.785], [2.897, 3.779, 6.668], [3.957, 1.835, 13.295], [0.413, 10.182, 5.844], [8.28, 0.438, 9.044], [0.287, 3.146, 11.064], [4.138, 5.215, 8.507], [7.196, 8.347, 6.233], [1.789, 5.206, 11.037], [7.502, 8.01, 12.008], [0.821, 0.115, 10.426], [0.513, 0.163, 12.036], [1.562, 9.351, 9.702], [6.594, 7.764, 18.817], [1.435, 9.415, 8.084], [3.192, 10.084, 6.196], [8.231, 4.339, 5.544], [9.686, 1.134, 12.204], [5.116, 2.912, 7.97], [6.744, 0.899, 8.759], [8.388, 6.644, 9.963], [7.1, 5.345, 6.226], [7.702, 2.66, 7.271], [7.386, 6.855, 8.729], [3.067, 9.372, 10.316], [7.171, 6.848, 5.545], [1.685, 3.703, 10.479], [5.003, 5.744, 9.761], [4.288, 2.29, 11.785], [8.104, 3.148, 11.413], [4.484, 10.125, 10.053], [8.289, 6.682, 11.585], [7.15, 9.481, 11.426], [1.708, 10.411, 6.828], [7.702, 8.119, 7.762], [9.097, 1.572, 5.455], [2.525, 1.54, 14.007], [3.414, 5.182, 13.308], [4.488, 10.1, 8.425], [6.295, 1.896, 7.568], [0.826, 8.004, 10.23], [1.986, 7.236, 12.473], [5.653, 8.899, 6.251], [4.717, 10.113, 6.816], [10.487, 3.394, 6.758], [3.028, 3.022, 11.069], [2.878, 5.941, 12.016], [4.137, 6.25, 11.008], [4.645, 5.934, 24.544], [0.82, 5.704, 20.876], [2.531, 6.958, 17.445], [6.084, 9.437, 23.018], [8.224, 3.87, 16.115], [4.164, 5.626, 16.71], [0.559, 4.011, 18.919], [7.569, 0.883, 20.441], [0.085, 9.202, 19.24], [0.883, 7.335, 18.569], [0.891, 2.33, 20.816], [6.267, 2.392, 20.973], [2.203, 5.936, 24.493], [0.833, 2.436, 23.013], [9.896, 9.436, 24.544], [4.969, 0.687, 22.727], [6.986, 0.295, 15.546], [2.048, 4.126, 20.356], [8.224, 2.53, 14.528], [10.218, 7.686, 22.73], [2.484, 0.776, 20.38], [4.97, 7.685, 22.731], [10.066, 9.536, 17.368], [10.219, 4.187, 22.728], [10.268, 2.099, 18.981], [2.203, 2.437, 24.486], [6.675, 9.351, 20.841], [8.75, 4.185, 24.122], [6.087, 2.436, 23.023], [7.079, 4.151, 20.315], [9.896, 5.936, 24.544], [5.178, 9.296, 18.92], [4.048, 10.186, 20.226], [4.969, 4.185, 22.73], [2.245, 0.684, 22.531], [0.125, 2.252, 16.902], [0.834, 5.937, 23.018], [2.203, 9.44, 24.491], [3.497, 4.184, 24.119], [7.454, 2.439, 24.5], [7.497, 4.182, 22.537], [1.457, 5.518, 16.416], [0.925, 10.489, 16.381], [8.426, 0.672, 14.21], [7.497, 0.692, 22.538], [3.85, 7.967, 18.433], [7.496, 7.686, 22.536], [4.644, 9.435, 24.542], [3.497, 0.684, 24.116], [6.568, 0.515, 18.79], [6.084, 5.935, 23.02], [7.82, 2.286, 17.301], [3.498, 7.684, 24.12], [7.454, 9.44, 24.491], [1.315, 0.569, 18.639], [2.247, 4.188, 22.532], [5.144, 2.704, 16.686], [8.748, 7.686, 24.12], [9.898, 2.435, 24.542], [10.218, 0.686, 22.726], [1.783, 2.932, 14.437], [3.31, 2.597, 19.859], [4.645, 2.434, 24.545], [6.838, 5.045, 15.401], [1.142, 9.657, 20.884], [10.094, 5.839, 19.132], [7.454, 5.937, 24.493], [10.259, 0.272, 14.841], [8.474, 5.662, 20.31], [2.246, 7.686, 22.536], [0.834, 9.436, 23.016], [8.75, 0.686, 24.121], [6.226, 1.219, 16.991], [9.366, 6.521, 15.099], [2.0, 8.645, 16.338], [8.565, 2.742, 19.934], [6.175, 6.006, 20.948], [6.429, 8.293, 14.905], [2.645, 0.569, 15.261], [2.654, 3.223, 17.086], [3.058, 5.222, 18.986], [5.861, 4.24, 18.785], [9.185, 7.917, 19.862], [9.353, 0.34, 19.732], [8.974, 5.108, 17.632], [5.138, 5.108, 14.361], [3.967, 8.927, 15.383], [4.887, 10.296, 17.198], [1.153, 3.706, 16.062], [5.594, 3.236, 12.091], [7.411, 7.456, 20.414], [4.226, 4.165, 17.807], [9.963, 4.506, 15.18], [8.496, 8.295, 14.79]]}, "structure_after_r2SCAN": {"cell_angstrom": [10.5, 10.5, 30.0], "elements": "Si O O O O O O O O O Si O Si O O Si Si Si O O O O Si O O O O O Si O O Si O O O Si Si O O O O O O O O Si O Si O O Si Si Si O Si Si Si Si O O Si O O Si O O O Si O O Si O O O Hf Hf Hf O O Hf Hf O O O O Hf O O O Hf O O Hf O O O Hf O O Hf Hf Hf O Hf O O O O Hf O Hf O O O Hf Hf O O O O Hf O Hf O Hf O O O O Hf O O O O O O O Hf O O O O Hf Hf Ta Hg O O O Hg O O O O O O O Hg Hg O Ta O Ta Ta O O", "tags": "1011111110001011000010010010010011111100010010001011111110001100110001112112111111112222111212121212212112212222211121222121221212221121112112221111111111111111111111", "positions_angstrom": [[6.719, 4.071, 11.524], [1.604, 3.578, 8.865], [9.089, 1.698, 9.651], [1.577, 0.715, 12.79], [7.325, 5.437, 12.23], [8.159, 9.762, 10.146], [7.095, 0.072, 12.496], [6.048, 4.605, 10.157], [5.614, 9.269, 10.715], [5.848, 6.997, 9.228], [1.526, 3.075, 7.332], [8.261, 9.441, 5.601], [9.354, 2.338, 11.078], [1.726, 1.472, 7.267], [9.773, 6.635, 12.115], [0.487, 7.682, 11.796], [8.939, 3.014, 6.247], [4.393, 4.19, 7.274], [9.164, 0.213, 7.724], [5.529, 4.785, 6.216], [4.5, 1.051, 10.772], [5.599, 0.946, 6.43], [9.341, 0.075, 6.106], [0.024, 9.103, 12.448], [7.541, 5.536, 7.785], [2.897, 3.779, 6.668], [3.78, 1.745, 13.334], [0.413, 10.182, 5.844], [8.28, 0.438, 9.044], [0.234, 3.143, 11.078], [4.138, 5.215, 8.507], [7.196, 8.347, 6.233], [1.746, 5.204, 10.983], [7.478, 8.023, 11.99], [0.73, 0.081, 10.41], [0.357, 0.115, 11.996], [1.5, 9.327, 9.695], [6.112, 7.458, 18.848], [1.435, 9.415, 8.084], [3.192, 10.084, 6.196], [8.231, 4.339, 5.544], [9.562, 1.128, 12.195], [5.116, 2.912, 7.97], [6.744, 0.899, 8.759], [8.355, 6.613, 9.984], [7.1, 5.345, 6.226], [7.702, 2.66, 7.271], [7.386, 6.855, 8.729], [3.0, 9.36, 10.308], [7.171, 6.848, 5.545], [1.634, 3.684, 10.476], [4.97, 5.766, 9.767], [4.188, 2.234, 11.837], [8.038, 3.163, 11.424], [4.422, 10.1, 10.048], [8.221, 6.663, 11.604], [7.08, 9.46, 11.362], [1.708, 10.411, 6.828], [7.702, 8.119, 7.762], [9.097, 1.572, 5.455], [2.337, 1.42, 14.021], [3.267, 5.135, 13.268], [4.488, 10.1, 8.425], [6.295, 1.896, 7.568], [0.758, 7.973, 10.208], [1.905, 7.234, 12.448], [5.653, 8.899, 6.251], [4.717, 10.113, 6.816], [10.487, 3.394, 6.758], [2.942, 2.979, 11.108], [2.805, 5.946, 11.976], [4.09, 6.27, 11.01], [4.05, 5.684, 24.55], [0.316, 5.461, 20.877], [2.064, 6.756, 17.477], [5.488, 9.187, 23.024], [7.853, 3.808, 16.182], [3.852, 5.473, 16.714], [0.116, 3.816, 18.867], [7.037, 0.671, 20.475], [-0.462, 9.04, 19.201], [0.431, 7.151, 18.568], [0.32, 2.122, 20.782], [5.722, 2.146, 20.951], [1.608, 5.686, 24.499], [0.238, 2.186, 23.018], [9.3, 9.186, 24.55], [4.374, 0.437, 22.732], [6.817, 0.272, 15.469], [1.558, 3.878, 20.376], [7.8, 2.606, 14.513], [9.622, 7.436, 22.736], [1.921, 0.537, 20.432], [4.375, 7.435, 22.737], [9.638, 9.346, 17.277], [9.624, 3.937, 22.734], [9.748, 1.93, 18.969], [1.608, 2.186, 24.492], [6.102, 9.116, 20.798], [8.154, 3.934, 24.127], [5.491, 2.186, 23.028], [6.585, 3.907, 20.391], [9.3, 5.685, 24.55], [4.803, 9.066, 19.02], [3.48, 9.964, 20.085], [4.374, 3.935, 22.736], [1.65, 0.434, 22.536], [-0.205, 2.011, 16.862], [0.239, 5.687, 23.024], [1.608, 9.19, 24.497], [2.902, 3.934, 24.124], [6.859, 2.189, 24.506], [6.902, 3.931, 22.543], [1.168, 5.302, 16.361], [0.467, 10.366, 16.377], [8.152, 0.786, 14.057], [6.902, 0.441, 22.543], [3.441, 7.896, 18.236], [6.901, 7.436, 22.542], [4.049, 9.185, 24.548], [2.902, 0.434, 24.122], [5.955, 0.363, 18.767], [5.488, 5.685, 23.026], [7.578, 2.129, 17.394], [2.903, 7.434, 24.126], [6.858, 9.189, 24.497], [0.787, 0.381, 18.65], [1.652, 3.937, 22.538], [4.874, 2.444, 16.679], [8.153, 7.435, 24.126], [9.302, 2.184, 24.547], [9.622, 0.435, 22.732], [1.554, 2.791, 14.456], [2.808, 2.349, 20.04], [4.049, 2.183, 24.55], [6.563, 5.1, 15.512], [0.565, 9.428, 20.86], [9.643, 5.677, 19.229], [6.859, 5.687, 24.499], [9.882, 0.206, 14.812], [7.991, 5.431, 20.358], [1.651, 7.435, 22.542], [0.239, 9.186, 23.022], [8.154, 0.435, 24.127], [6.065, 1.085, 16.967], [9.223, 6.286, 15.151], [1.568, 8.415, 16.246], [8.055, 2.507, 19.993], [5.65, 5.751, 20.933], [6.687, 8.22, 16.092], [2.339, 0.443, 15.298], [2.355, 2.992, 17.136], [2.65, 5.012, 18.988], [5.493, 3.996, 18.758], [8.686, 7.687, 19.833], [8.773, 0.126, 19.636], [8.572, 4.989, 17.658], [4.948, 5.089, 14.365], [3.553, 8.94, 15.701], [5.028, 9.648, 17.003], [0.866, 3.457, 16.087], [5.506, 3.177, 12.148], [6.931, 7.163, 20.472], [3.856, 4.035, 17.812], [9.666, 4.251, 15.298], [8.278, 7.97, 14.859]]}, "run_times": ["melt and quench of 2 cells with the learned potential PET-MAD, 64 runs (166 atoms): 2,967 to 5,848 s each on 4 vCPUs (AMD EPYC, Intel Xeon).", "r²SCAN relaxation, 120 runs (166 atoms): 178 to 1,209 s each on 16 vCPUs (AMD EPYC, Intel Xeon).", "HSE06 single point, 3 runs (166 atoms): 631 to 930 s each on 16 vCPUs (AMD EPYC, Intel Xeon)."]}